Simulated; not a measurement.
{"formula": "Ba5In4Te4S7", "space_group": "Imm2", "property": "relaxed structure and ground state", "method": {"name": "PBE", "program": "VASP 6.6.1", "in_general": "The crystal is relaxed with density functional theory in VASP, a plane-wave PAW code, using PBE, a GGA functional, with spin. DFT starts from a learned potential's guess (PET-MAD or PET-OMat) where that lies near the starting structure, and from the starting structure too where the guess goes far. A few collinear magnetic orders are tried wherever a moment survives, and the relaxation keeps the starting symmetry unless such an order lowers it. All this is at 0 K, for perfectly ordered crystals, without zero-point energy, spin–orbit coupling, a Hubbard U or long-range dispersion forces. VASP gives the energies, forces and stresses, and our own optimiser moves the atoms and the cell, with the stress corrected for the finite cutoff.", "caveats": ["Spin–orbit coupling, which is left out, may narrow this gap. In our tests on 257 tellurides, pooled over methods from PBE and r²SCAN to hybrids and G₀W₀, it took 0.2 eV off the gap in the median, and up to 0.6."]}, "structure": {"cell": {"a": 4.421, "b": 39.71, "c": 7.467}, "sites": [["Ba", "2a", 0, 0, 0], ["Ba", "4d", 0, 0.1135, 0.1485], ["Ba", "4d", 0, 0.1833, 0.6476], ["In", "4d", 0, 0.3019, 0.622], ["In", "4d", 0, 0.4464, 0.0058], ["Te", "4d", 0, 0.0892, 0.6452], ["Te", "4d", 0, 0.2404, 0.0459], ["S", "2b", 0, 0.5, 0.183], ["S", "4d", 0, 0.341, 0.877], ["S", "4d", 0, 0.3481, 0.3949], ["S", "4d", 0, 0.4477, 0.6723]], "relaxed_in": "PBE", "starting_structure": "a measured one from the Crystallography Open Database", "before_relaxation": {"space_group": "Imm2", "cell": {"a": 4.376, "b": 39.11, "c": 7.345}, "sites": [["Ba", "2a", 0, 0, 0], ["Ba", "4d", 0, 0.1141, 0.1521], ["Ba", "4d", 0, 0.1851, 0.652], ["In", "4d", 0, 0.3017, 0.6329], ["In", "4d", 0, 0.4457, 0.0138], ["Te", "4d", 0, 0.0891, 0.6554], ["Te", "4d", 0, 0.2405, 0.0737], ["S", "2b", 0, 0.5, 0.1836], ["S", "4d", 0, 0.3414, 0.8857], ["S", "4d", 0, 0.3464, 0.3995], ["S", "4d", 0, 0.4477, 0.6741]]}}, "values": {"volume_Å3_per_atom": 32.77, "density_g_per_cm3": 4.76, "formation_energy_eV_per_atom": -1.317, "band_gap_eV": 1.22, "least_direct_gap_eV": 1.22, "magnetic_order": "none"}, "measured": ["Measured at an unlisted temperature: a = 4.376 Å, b = 39.110 Å and c = 7.345 Å (Tan et al., Dalton Transactions, 2015; COD 7034476). The relaxed volume is 4.3% larger. In the measured cell, the relaxed fractional coordinates put every atom within 0.15 Å of its measured place."], "notes_on_the_results": {"notes": ["Relaxed Ba₅In₄Te₄S₇: space group Imm2, 20 atoms in the primitive cell, 32.77 Å³ per atom, 4.76 g/cm³", "Neighbours: Ba1 has 6 S (2 at 3.24 and 4 at 3.29 Å) [BaS₆ trigonal prism]. Ba2 has 6 S (4 at 3.29 and 2 at 3.33 Å) and 2 Te at 3.83 and 3.88 Å. Ba3 has 4 S (2 at 3.14 and 2 at 3.15 Å) and 4 Te (2 at 3.74 and 2 at 3.83 Å). In1 has 2 S at 2.46 and 2.50 Å (94° apart) and 2 Te at 2.83 Å [InS₂Te₂, with angles of 94, 102, 107 and 122°]. In2 has 2 S at 2.49 and 2.51 Å (121° apart) and 2 Te at 2.82 Å [InS₂Te₂ tetrahedron, angles 103 to 121°]. Te1 and Te2 have 2 In at 2.82 to 2.83 Å (102 to 103° apart) and 3 Ba at 3.74 to 3.88 Å. S1 has 2 In at 2.51 Å (116° apart) and 2 Ba at 3.24 Å. S2, S3 and S4 have 1 In at 2.46 to 2.50 Å and 4 Ba at 3.14 to 3.33 Å.", "Formation energy: −1.317 eV per atom, from bcc Ba (space group Im-3m), tetragonal In (space group I4/mmm), trigonal Te (space group P3_121) and orthorhombic S₈ (space group Fddd).", "Magnetism: no moments survive from a start with parallel spins.", "Band gap (PBE): 1.22 eV, direct, at Γ. The valence bands are as high at the zone-boundary point k = (0, 1, 0), to within 0.01 eV. Spin–orbit coupling, which is left out, may narrow this gap. In our tests on 257 tellurides, pooled over methods from PBE and r²SCAN to hybrids and G₀W₀, it took 0.2 eV off the gap in the median, and up to 0.6. Here k is in the reciprocal axes of the conventional cell."]}, "run_times": {"this_calculation": ["VASP, PBE single point, 2 runs (20 atoms): 97 s (15 k-points, spin-polarised, light settings) and 2.5 min (48 k-points) on 32 vCPUs (AMD EPYC).", "The learned potential PET-OMat, finite-difference Hessian to precondition DFT's relaxation (20 atoms): 9 s on 4 vCPUs (Intel Xeon).", "VASP, PBE relaxation (20 atoms, 15 k-points, 3 steps): 3.0 min on 32 vCPUs (AMD EPYC).", "VASP, PBE single point with band energies (20 atoms, 15 k-points, bands at 46 k-points): 6.1 min on 32 vCPUs (AMD EPYC).", "Together these used 7.0 vCPU-hours."]}}